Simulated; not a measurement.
{"formula": "K3MnNp2Te6", "space_group": "C2/m", "property": "magnetic ground state among collinear orders", "method": {"name": "r²SCAN+rVV10", "program": "dft", "known_error": "On compounds of Ce, Yb and the actinides in our tests, it told rightly whether a magnet has a net moment or is an antiferromagnet in 29 of 41, and gave moments to 30 of 43 that have no magnetic order."}, "notes": ["The moments are spins alone, and a site's is that within a sphere whose radius is about 0.4 of its atom's shortest bond.", "A label such as Te1 counts that element's sites, in the structure's order.", "The values with spin–orbit coupling rest on a further run, with no atom moved and the spins started along c. All the others leave it out. A small change in an actinide's spin doesn't show that the coupling matters little.", "The polarisation is averaged over about 0.1 eV.", "A partly filled 5f shell has several states in r²SCAN, and a calculation can end in one that is up to 0.1 eV per atom above the lowest, with another gap and another ranking of the magnetic orders. In our tests, r²SCAN's volumes for metals with moments on uranium, plutonium or americium ran from 6% too small to 15% too large.", "The moments on neptunium are the spins alone, without the orbital moment, which opposes the spin and is usually as large or larger. The real moments on neptunium, and their order, may be quite different, and in many such metals they vanish.", "r²SCAN+rVV10 can give a metal moments that are too large, or that the real one lacks, and can choose the wrong order."], "caution": "Some of these results are doubtful; see the notes after them.", "values": {"magnetic_order": "ferromagnetic", "kind_of_order_is_decided_in_this_method": false, "net_moment_μB_per_formula_unit": 12.0, "magnetisation_T": 0.34, "site_moments_μB": {"Mn": 4.51, "Np": 3.67, "Te1": -0.07, "Te2": -0.07}, "spin_polarisation_at_fermi_level_percent": 100, "whole_band_gap_of_the_insulating_spin_eV": 2.09, "with_spin_orbit": {"sizes_of_spin_moments_μB": {"Mn": 4.52, "Np": 3.48}, "net_spin_moment_μB_per_formula_unit": 11.77}, "without_it_on_the_same_k_points": {"sizes_of_spin_moments_μB": {"Mn": 4.51, "Np": 3.67}, "net_spin_moment_μB_per_formula_unit": 12.0}, "list_of_orders": [{"order": "parallel spins", "energy_meV_per_magnetic_atom": 0}, {"order": "spins opposed in none of the Np–Np pairs at 4.45 Å, none of the Mn–Np pairs at 4.45 Å, none at 4.47 Å and all at 8.47 Å", "energy_meV_per_magnetic_atom": 0.1}, {"order": "spins opposed in none of the Np–Np pairs at 4.45 Å, all of the Mn–Np pairs at 4.45 Å, all at 4.47 Å and none at 8.47 Å", "energy_meV_per_magnetic_atom": 31}, {"order": "Mn opposed to Np (spins opposed in none of the Np–Np pairs at 4.45 Å, all of the Mn–Np pairs at 4.45 Å, all at 4.47 Å and all at 8.47 Å)", "energy_meV_per_magnetic_atom": 31}, {"order": "spins opposed in all of the Np–Np pairs at 4.45 Å, half of the Mn–Np pairs at 4.45 Å, all at 4.47 Å and half at 8.47 Å", "energy_meV_per_magnetic_atom": 36}]}, "structure": {"cell": {"a": 7.717, "b": 13.381, "c": 8.48, "beta": 107.75}, "sites": [["K", "2a", 0, 0, 0], ["K", "4g", 0, 0.3297, 0], ["Mn", "2d", 0, 0.5, 0.5], ["Np", "4h", 0, 0.1661, 0.5], ["Te", "4i", 0.249, 0, 0.7086], ["Te", "8j", 0.2291, 0.3397, 0.7067]], "relaxed_in": "r²SCAN+rVV10", "starting_structure": "a calculated one from the Alexandria database"}, "ground_state": {"method": "r²SCAN+rVV10", "program": "dft", "energy_above_hull_meV_per_atom": 47}, "notes_on_the_results": {"notes": ["By their coarse meshes of k-points, the list's energies can be several meV off.", "The magnetic order is undecided, since the lowest states are too close to rank with confidence. One of them has opposed spins and no net moment, and the values are for another.", "This is the lowest state found from 12 collinear starts. The list's distances and energies, per Mn or Np atom, are from rougher runs with fewer k-points, on the structure relaxed from parallel spins. With the full k-points, and relaxed only where that promised a gain, the best other state lies 0.1 meV per Mn or Np atom higher. The list leaves out further states, from +33 up.", "The ground state's Fermi level lies about 0.5 eV below a gap of about 0.7 eV, with 1 hole between them for every 12 atoms. It is a half-metal, with its gap in the minority spin. DFT can miss strong correlation in the 5f bands of neptunium, so the real states at the Fermi level may be quite different."]}}